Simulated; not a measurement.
{"formula": "BaSr2ZrO5", "space_group": "Immm", "property": "Seebeck coefficient against doping and temperature", "of": {"carriers": "electrons"}, "method": {"name": "Boltzmann equation at a constant relaxation time, on r²SCAN's bands with spin–orbit coupling", "program": "The DFT code and BoltzTraP2 26.3.1", "known_error": "In our only tests with gaps over 1 eV in r²SCAN, on three oxides and TiCoSb, whose gaps reach 2.2 eV, it fell short of all 14 measured coefficients, typically by a third."}, "notes": ["BoltzTraP2 interpolated the bands from 197 k-points that symmetry leaves distinct, and misses further points near the edges by about 1 meV.", "Each mass is that of one parabolic band with as many electrons and the same conductivity or Seebeck coefficient.", "The values without an axis are for grains of all orientations side by side.", "While one sign of carrier conducts, the coefficient depends on how the relaxation time changes with energy, and not on its length. The second set of values has scattering in proportion to the density of states, which in doped crystals missed measurements by more, nearly always falling short, and sometimes had the wrong sign.", "The highest power factor is sought among the dopings of 10¹⁷ to 10²¹ per cm³ that give the coefficient the carriers' own sign, and leave the Fermi level within 0.5 eV of the gap.", "Doping only moves the Fermi level in the static crystal's bands, which is crude at 10²¹ per cm³. Phonon drag and polarons are left out, and whether the crystal can be so doped or so heated isn't calculated.", "The remaining notes are on the crystal's structure and ground state.", "The gap in r²SCAN is typically 20 to 30% too narrow, by our tests."], "structure": {"cell": {"a": 4.08, "b": 6.102, "c": 11.984}, "sites": [["Ba", "2a", 0, 0, 0], ["Sr", "4j", 0.5, 0, 0.2838], ["Zr", "2c", 0.5, 0.5, 0], ["O", "2d", 0.5, 0, 0.5], ["O", "8l", 0, 0.2381, 0.3708]], "relaxed_in": "r²SCAN", "starting_structure": "a calculated one from the Alexandria database"}, "values": {"net_doping_per_cm3": [1e+18, 1e+19, 1e+20, 1e+21], "seebeck_coefficient_microvolt_per_K": {"300 K": [-530, -334, -157, -47], "600 K": [-631, -433, -242, -88], "900 K": [-686, -488, -294, -120]}, "seebeck_coefficient_with_scattering_by_density_of_states_microvolt_per_K": {"300 K": [-465, -271, -106, -29], "600 K": [-568, -371, -186, -56], "900 K": [-628, -430, -238, -79]}, "seebeck_coefficient_by_axis_microvolt_per_K": {"a": {"300 K": [-514, -319, -149, -65], "600 K": [-641, -444, -258, -118], "900 K": [-719, -521, -329, -161]}, "b": {"300 K": [-530, -334, -157, -45], "600 K": [-630, -432, -241, -86], "900 K": [-684, -486, -291, -117]}, "c": {"300 K": [-532, -336, -158, -44], "600 K": [-630, -432, -240, -83], "900 K": [-682, -484, -289, -112]}}, "conductivity_over_relaxation_time_1e18_per_ohm_m_s": {"300 K": [0.027, 0.27, 2.5, 22], "600 K": [0.024, 0.24, 2.4, 22], "900 K": [0.023, 0.23, 2.3, 21]}, "conductivity_over_relaxation_time_by_axis_1e18_per_ohm_m_s": {"a": {"300 K": [0.0073, 0.072, 0.64, 6.8], "600 K": [0.0065, 0.065, 0.63, 7.2], "900 K": [0.0067, 0.067, 0.68, 7.7]}, "b": {"300 K": [0.022, 0.22, 2.1, 18], "600 K": [0.02, 0.2, 1.9, 17], "900 K": [0.019, 0.19, 1.8, 17]}, "c": {"300 K": [0.051, 0.51, 4.9, 42], "600 K": [0.047, 0.47, 4.6, 41], "900 K": [0.044, 0.44, 4.3, 38]}}, "fermi_level_above_the_conduction_band_bottom_eV": {"300 K": [-0.09, -0.03, 0.05, 0.23], "600 K": [-0.25, -0.13, 0.0, 0.22], "900 K": [-0.42, -0.24, -0.06, 0.21]}, "conductivity_mass_in_electron_masses": {"300 K": [1.1, 1.1, 1.1, 1.3], "600 K": [1.2, 1.2, 1.2, 1.3], "900 K": [1.2, 1.2, 1.2, 1.3]}, "seebeck_mass_in_electron_masses": {"300 K": [1.3, 1.3, 1.4, 1.6], "600 K": [1.4, 1.5, 1.5, 1.5], "900 K": [1.5, 1.5, 1.5, 1.5]}, "highest_power_factor_over_relaxation_time_1e10_W_per_m_K2_s": {"300 K": 6.5, "600 K": 18, "900 K": 31}, "doping_at_that_power_factor_per_cm3": {"300 K": 2e+20, "600 K": 4e+20, "900 K": 7e+20}, "seebeck_coefficient_at_that_power_factor_microvolt_per_K": {"300 K": -122, "600 K": -135, "900 K": -148}, "gap_of_these_bands_eV": 3.55}, "ground_state": {"method": "r²SCAN", "program": "dft", "energy_above_hull_meV_per_atom": 58, "magnetic_order": "none"}, "notes_on_the_results": {"notes": ["The bands have a gap of 3.55 eV, against a gap of 3.54 eV without spin–orbit coupling.", "Within 0.3 eV of their bottom, the conduction bands have minima at the zone-boundary point k = (0, 0, 1) (one valley). Here k is in the reciprocal axes of the conventional cell. Valleys with a barrier of under 15 meV between them count as one."]}, "run_times": {"this_property": ["r²SCAN+SOC single point with band energies, 3 runs (9 atoms, 72 k-points): from 10 s (bands at 35 k-points) to 24 s (bands at 143 k-points) on 16 vCPUs (Intel Xeon), summing to 47 s.", "BoltzTraP2, band interpolation and Boltzmann transport (9 atoms, 12 bands, 197 irreducible k-points): 8 s on 4 vCPUs (AMD EPYC).", "BoltzTraP2, band interpolation and search for valleys (9 atoms, 12 bands, 197 irreducible k-points): 3 s on 4 vCPUs (AMD EPYC).", "Together these used 13 vCPU-minutes."]}}